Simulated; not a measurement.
{"formula": "BaLaCuTeSe2", "space_group": "Pnma", "property": "band gap", "method": {"name": "HSE06, without phonons or spin–orbit coupling, but for the values that name the coupling", "program": "dft", "known_error": "In our tests on 80 compounds of Cu or Ag, HSE06 missed the measured gap by 0.35 eV on average, and was usually too narrow."}, "notes": ["The change that spin–orbit coupling makes to the gap is from HSE06 made self-consistent with it."], "values": {"band_gap_eV": 1.5, "gap_type": "direct", "valence_top_at": "Γ", "conduction_bottom_at": "Γ", "least_direct_gap_eV": 1.5, "band_gap_with_spin_orbit_eV": 1.37, "least_direct_gap_with_spin_orbit_eV": 1.37}, "structure": {"cell": {"a": 12.008, "b": 4.499, "c": 12.391}, "sites": [["Ba", "4c", 0.2023, 0.25, 0.0086], ["La", "4c", 0.0127, 0.25, 0.6795], ["Cu", "4c", 0.2478, 0.25, 0.2925], ["Te", "4c", 0.452, 0.25, 0.3604], ["Se", "4c", 0.1058, 0.25, 0.4394], ["Se", "4c", 0.2746, 0.25, 0.7054]], "relaxed_in": "r²SCAN+rVV10", "starting_structure": "a calculated one from the Open Quantum Materials Database"}, "ground_state": {"method": "r²SCAN+rVV10", "program": "dft", "energy_above_hull_meV_per_atom": 26, "band_gap_eV": 1.03, "band_gap_with_spin_orbit_eV": 0.94, "magnetic_order": "none"}, "run_times": {"this_property": ["HSE06 single point with band energies (24 atoms, 20 k-points, bands at 2 k-points): 28 s on 32 vCPUs (AMD EPYC).", "HSE06 single point (24 atoms, 6 k-points): 30 s on 16 vCPUs (Intel Xeon).", "HSE06+SOC single point (24 atoms, 6 k-points): 1.7 min on 32 vCPUs (Intel Xeon).", "Together these used 78 vCPU-minutes."]}}